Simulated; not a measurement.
{"formula": "C9H10N2O5", "space_group": "P-1", "property": "Bader charges", "method": {"name": "r²SCAN+rVV10, with Bader's analysis of the density", "program": "our DFT code", "known_error": "In our tests on over 100 crystals, our DFT code's and VASP's mean charges of an element differed by 0.01 e in the median, and by about 0.3 e at most, in perchlorates, where our DFT code's match a calculation with all the electrons."}, "notes": ["Sites are numbered by element in the order of the structure's list, and are given only where an element's atoms differ by 0.05 e or more.", "A Bader charge is not an oxidation state: in a salt it's usually smaller, and in an alloy it also counts how the atoms share the space.", "Our own script averages the atoms' charges, and gives any maximum of the density on a bond between two like atoms of a non-metal or metalloid to those atoms.", "The remaining notes are on the crystal's structure and ground state.", "In a crystal of molecules, the gap in r²SCAN+rVV10 was typically 35 to 45% narrower than by G₀W₀ in our tests."], "structure": {"cell": {"a": 5.054, "b": 7.447, "c": 12.919, "alpha": 75.28, "beta": 82.43, "gamma": 78.27}, "sites": [["C", "2i", 0.0107, 0.3268, 0.4282], ["C", "2i", 0.0337, 0.2494, 0.0629], ["C", "2i", 0.0416, 0.7941, 0.4626], ["C", "2i", 0.0695, 0.1037, 0.1674], ["C", "2i", 0.1038, 0.556, 0.2323], ["C", "2i", 0.1382, 0.4177, 0.704], ["C", "2i", 0.2578, 0.2862, 0.3696], ["C", "2i", 0.2663, 0.2262, 0.9792], ["C", "2i", 0.3045, 0.4041, 0.2694], ["H", "2i", -0.0154, 0.6136, 0.9184], ["H", "2i", 0.1203, 0.9735, 0.6893], ["H", "2i", 0.1579, 0.7553, 0.9659], ["H", "2i", 0.1388, 0.6539, 0.1564], ["H", "2i", 0.2996, 0.3012, 0.732], ["H", "2i", 0.3189, 0.8379, 0.3366], ["H", "2i", 0.4074, 0.1661, 0.4034], ["H", "2i", 0.4301, 0.6524, 0.4452], ["H", "2i", 0.4362, 0.0605, 0.889], ["H", "2i", 0.4941, 0.3786, 0.2212], ["O", "2i", 0.1451, 0.0797, 0.5779], ["O", "2i", 0.1451, 0.884, 0.7656], ["O", "2i", 0.265, 0.0823, 0.9359], ["O", "2i", 0.2809, 0.9904, 0.1887], ["O", "2i", 0.4357, 0.3274, 0.9538], ["N", "2i", 0.1861, 0.5284, 0.6074], ["N", "2i", 0.2858, 0.7607, 0.4126]], "relaxed_in": "r²SCAN+rVV10", "starting_structure": "a measured one from the Crystallography Open Database"}, "values": {"mean_charges_e": {"C": 0.66, "H": 0.29, "O": -1.24, "N": -1.31}, "charges_of_unlike_sites_e": {"C1": 0.55, "C2": -0.03, "C3": 1.55, "C4": 1.71, "C5": -0.04, "C6": 0.56, "C7": -0.02, "C8": 1.68, "C9": -0.02, "H1": 0.08, "H2": 0.66, "H3": 0.14, "H4": 0.1, "H5": 0.06, "H6": 0.49, "H7": 0.12, "H8": 0.49, "H9": 0.65, "H10": 0.11}, "mean_basin_volumes_Å3": {"C": 8.1, "H": 4.3, "O": 16.6, "N": 15.1}}, "ground_state": {"method": "r²SCAN+rVV10", "program": "our DFT code", "energy_above_hull_meV_per_atom": 172, "magnetic_order": "none"}, "notes_on_the_results": {"notes": ["The remaining notes are on the crystal's structure and ground state.", "Its volume ends 6% smaller than in the measured structure from which it began. The calculation leaves out thermal and zero-point expansion."]}, "run_times": {"this_property": ["Our DFT code, r²SCAN+rVV10 single point with Bader charges (52 atoms, 100 k-points): 28 s on 16 vCPUs (AMD EPYC)."]}}